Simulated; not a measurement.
{"formula": "HgCd2O3", "space_group": "R-3m", "property": "point defect", "of": {"defect": "interstitial O"}, "method": {"name": "r²SCAN supercell at one k-point, searched from several starting structures in PBEsol, corrected for its size, and set against HSE06's band edges", "program": "VASP 6.6.1, with our DFT code for the band edges and the permittivity, and pydefect 0.10.1 for the correction", "known_error": "This sort of defect wasn't checked systematically, but donors' levels deeper than 0.1 eV were 0.4 eV from measured ones on average, and anion vacancies' 0.6 eV; formation energies were 0.5 eV off for Schottky and Frenkel pairs, nearly all in halides, and a like calculation of neutral oxygen vacancies was 0.8 eV off."}, "notes": ["Charges from +2 to −2 were calculated, in a supercell of 54 atoms whose images lie 10.3 Å apart. There, at one mean-value k-point, away from Γ, VASP relaxed 18 defect structures with PBEsol, and then, with r²SCAN, the best at each charge that the defect held. A relaxation stops, often at its first step in the second functional, once it is predicted to gain under 4 meV more in the first or 8 meV in the second, and that gain is counted. One that runs out of steps may have up to 50 meV left. The size correction (after Kumagai and Oba) uses a static permittivity of 11.8 to 12.6 by axis.", "By these energies the crystal can't form from O₂ at 1000 K and 1 bar (−1.10 eV for O), so, of the growths that its competing phases allow, the one that needs the least of that gas is taken, whether or not it is the best. These energies put the crystal 7 meV per atom above its competing phases of other formulas, which is within the functional's error, so it is taken as level with them, which narrows the chemical potentials' range or fixes them. From its element at 0 K, whatever else that would form, it costs 0.90 eV less.", "Each charge's spin was chosen at a k-point that splits degenerate levels, and in PBEsol unless another came close there, so a higher one may be the true one. Only its likeliest places were calculated, so a lower one may have been missed. Only the nearest neighbours are listed, so longer bonds may be left out.", "The remaining notes are on the crystal's structure and ground state.", "The gap of an oxide of Zn, Cd, In or tetravalent Sn in r²SCAN is often half the real one."], "caution": "Some of these results are doubtful; see the notes after them.", "values": {"host_band_gap_eV": 1.31, "stable_charges": null, "transition_levels": [{"charges": "+1/0", "above_valence_band_eV": null, "below_conduction_band_eV": null}], "formation_energy_with_fermi_level_at_valence_band_top_eV": {"+1": null, "0": 2.33, "-1": 3.89, "-2": 5.46}, "formation_energy_with_fermi_level_in_mid_gap_eV": null, "growth_for_these_energies": {"chemical_potentials_from_elements_at_0_K_eV": {"O": -0.9}, "in_equilibrium_with": ["the phases into which the crystal would decompose, in its place", "elemental Hg", "solid CdO from the Materials Project", "solid HgCdO₂ from the Materials Project"]}, "unpaired_electrons": {"+1": 1, "0": 0}}, "structure": {"cell": {"a": 3.42, "c": 26.827}, "sites": [["Hg", "3a", 0, 0, 0], ["Cd", "6c", 0, 0, 0.2161], ["O", "3b", 0, 0, 0.5], ["O", "6c", 0, 0, 0.0736]], "relaxed_in": "r²SCAN", "starting_structure": "a calculated one from the Alexandria database"}, "ground_state": {"method": "r²SCAN", "program": "our DFT code", "energy_above_hull_meV_per_atom": 7, "magnetic_order": "none"}, "notes_on_the_results": {"notes": ["Aligned by the mean electrostatic potential, HSE06's valence-band top lies 0.66 eV below r²SCAN's, and its conduction-band bottom 0.26 eV above r²SCAN's, whose gap is 0.39 eV with the supercell's settings. These values leave out spin–orbit coupling, which widens the ground state's gap by 0.03 eV. Unless it is said below, a deep level stays put while those edges move, so its depth changes by that edge's shift.", "No negative state was found to be stable in the gap (though the crossing (0/−1) lies only 0.25 eV inside the conduction band). It isn't clear whether one of its orbitals shifts with a band edge from r²SCAN to HSE06, which leaves its level (+2/+1) unsettled.", "At a charge of 0, it has 1 O at 1.48 Å, and one O atom has moved 0.7 Å away from it. At a charge of +1, with one unpaired electron and 57% of the atoms' spin on two O, it has 1 O at 1.36 Å. At a charge of +2, it has 1 O at 1.40 Å.", "At a charge of −2 it or the atoms near it can rearrange, but the best such structure that was found seems to miss being stable by 0.51 eV (which isn't settled) where it comes nearest: it has 3 Hg at 2.22 Å and 1 Cd at 2.32 Å.", "The following capture's numbers are only for information, and aren't settled, since the energy of one of its two charges isn't. At a charge of 0 the defect can capture a hole from the valence-band top, which frees 0.75 eV. The energy that the atoms then give to phonons is uncertain, since before they move the captured carrier may lie partly in a band, so it isn't given, and nor is what follows from it. Any error in HSE06's gap passes into these energies.", "This method gives each carrier all of its band edge's move from r²SCAN to HSE06, or none of it, though a carrier may really take a part. Carriers that several atoms near the defect share are given none, which may leave the calculated state too low at a charge of +2, +1 and −1. So the energy at a charge of +2 or +1 turns on that, and isn't settled. That leaves the list of stable charges and the levels (+2/+1) and (+1/0) unsettled.", "The energy at a charge of +2 turns on whether one of its orbitals shifts with a band edge from r²SCAN to HSE06, so neither that nor its levels are settled. Whether a charge more positive than +1 is stable isn't known, since that turns on an energy that this method can't give.", "These numbers aren't settled, and are only for information. The charges that came out stable are +2, +1 and 0. With the Fermi level at the valence-band top, the formation energy came out at 1.53 eV at a charge of +2 and 1.57 eV at +1. Counted from the valence-band top, the runs put the level (+2/+1) at 0.04 eV and the level (+1/0) at 0.75 eV. In mid-gap the formation energy came out at 2.23 eV."]}, "run_times": {"this_property": ["Our DFT code, r²SCAN single point (6 atoms, 98 k-points): 15 s on 4 vCPUs (Intel Xeon).", "Our DFT code, HSE06 single point with band energies, 2 runs (6 atoms, 169 k-points): 24 s (bands at 1 k-point) and 40 s (bands at 3 k-points) on 16 vCPUs (AMD EPYC).", "Our DFT code, r²SCAN single point with band energies (6 atoms, 432 k-points, bands at 4 k-points): 6 s on 4 vCPUs (AMD EPYC).", "Our DFT code, r²SCAN DFPT Γ-point phonons, permittivity and Born charges with their ground state (6 atoms, 512 k-points, 1,352-point k-mesh for the density and further k-points of its own for the field's response): 15 min on 4 vCPUs (Intel Xeon Platinum 8488C).", "pydefect, finite-size charge corrections, 19 runs: 2 s each on 4 vCPUs, summing to 38 s.", "Its runs, timed or not, include those on the perfect crystal, and any on an element, but not those behind its hull of competing phases."]}}